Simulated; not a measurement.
{"material": "amorphous N₅₂Si₄₈ at 2.982 g/cm³", "nominal_atomic_percent": {"N": 52.0, "Si": 48.0}, "how_its_cells_were_made": "Learned potentials (NEPs) cooled 6 melts of about 100 atoms (starting temperature 4300 to 4800 K) at 7.7 to 480 K/ps, at the stated density. Of several coolings of each, the amorphous one of lowest energy was annealed by the learned potential PET-MAD. The amorphous ones were 6 from NEP89. VASP, in r²SCAN+rVV10 without spin, then relaxed each glass's atoms at 0 K. Springs hindered gas molecules from forming while it was hot. The density is an input. So fast a quench leaves far more dangling bonds than a real film has, and the composition may really crystallise or unmix.", "cell": "Number 6 of 6. One cell's values scatter about the glass's.", "atoms_in_the_cell": {"N": 52, "Si": 48}, "structure": {"method": "A learned potential's quench, last relaxed in r²SCAN+rVV10 by our DFT code.", "cubic_cell_side_angstrom": 10.496, "positions_angstrom": {"N": [[5.46, 3.21, 6.92], [5.03, 0.71, 1.51], [8.99, 2.2, 3.64], [1.3, 1.44, 4.47], [4.75, 4.74, 9.25], [6.57, 3.22, 0.77], [10.17, 10.34, 2.9], [4.92, 5.64, 1.45], [3.38, 8.25, 5.74], [4.48, 7.33, 3.3], [10.15, 7.72, 4.36], [1.0, 9.4, 0.31], [9.09, 1.57, 0.75], [5.19, 7.7, 8.51], [5.13, 9.91, 3.96], [4.25, 5.69, 6.76], [2.57, 5.13, 3.13], [7.75, 5.97, 0.84], [7.45, 6.7, 3.5], [1.67, 6.11, 5.71], [6.03, 8.05, 5.78], [10.44, 6.58, 10.03], [9.65, 5.68, 6.64], [8.03, 9.32, 4.65], [1.12, 2.81, 10.11], [2.37, 5.58, 0.28], [9.25, 0.11, 8.15], [7.95, 7.93, 7.8], [0.76, 2.31, 2.23], [3.71, 3.09, 0.71], [6.37, 8.42, 1.42], [5.26, 4.81, 4.29], [0.03, 8.22, 7.05], [6.93, 0.23, 10.2], [2.55, 10.24, 2.47], [1.53, 7.56, 2.22], [4.95, 1.77, 9.39], [0.13, 2.97, 7.52], [2.25, 7.11, 8.22], [3.71, 8.33, 0.65], [3.04, 3.59, 5.31], [2.84, 2.89, 8.42], [6.96, 5.33, 7.68], [6.5, 10.25, 7.84], [7.67, 2.45, 8.76], [6.59, 1.53, 4.87], [7.43, 0.24, 2.52], [9.27, 8.04, 1.55], [9.31, 3.93, 0.24], [10.44, 5.62, 2.12], [8.29, 3.31, 6.17], [0.28, 4.02, 4.78]], "Si": [[2.22, 8.88, 1.41], [5.32, 5.96, 8.14], [6.62, 4.8, 1.46], [10.39, 7.31, 2.69], [5.16, 2.18, 0.6], [7.55, 7.64, 4.98], [2.96, 6.81, 6.62], [5.43, 0.11, 9.18], [10.43, 2.69, 0.75], [1.53, 8.71, 7.86], [10.14, 8.31, 10.44], [2.67, 2.05, 10.02], [4.88, 7.6, 1.64], [0.23, 1.11, 7.76], [7.7, 7.39, 1.86], [0.13, 2.65, 3.81], [1.65, 5.87, 1.84], [1.76, 10.28, 9.44], [3.16, 1.84, 4.86], [2.86, 9.86, 6.36], [3.87, 4.75, 0.25], [6.37, 8.57, 7.46], [1.42, 5.96, 9.3], [8.05, 2.77, 10.46], [9.37, 8.83, 8.23], [4.53, 4.31, 5.78], [7.75, 0.65, 8.69], [4.22, 5.63, 3.19], [6.94, 4.94, 3.69], [1.19, 0.69, 2.85], [8.92, 0.95, 2.35], [6.47, 10.2, 1.24], [4.72, 8.37, 4.7], [7.71, 2.82, 4.61], [6.81, 10.48, 4.1], [0.78, 0.16, 5.7], [5.16, 1.3, 6.03], [1.87, 4.72, 4.72], [8.11, 6.42, 6.9], [9.75, 9.49, 4.42], [9.89, 3.99, 6.32], [4.49, 3.16, 8.44], [7.18, 3.57, 7.46], [3.98, 8.82, 9.43], [1.28, 3.66, 8.61], [9.46, 5.57, 0.63], [0.13, 6.94, 5.88], [4.06, 0.51, 2.98]]}}, "density": {"method": "It's an input.", "g_per_cm3": 2.98}, "pressure": {"method": "The static pressure at that density, in r²SCAN+rVV10 by our DFT code.", "known_error": "It was within 1.5 GPa of VASP's in 19 films. It depends on the quench, and isn't a prediction of a deposited film's stress.", "gpa": -2.5}, "thermal_conductivity": {"method": "Calculated by the harmonic theory of Allen and Feldman, in r²SCAN+rVV10 without spin, by our plane-wave PAW DFT code. That relaxed the cell's atoms again at its volume, to 0.003 eV/Å, and found its force constants by perturbation theory, at 500 eV and the k-point (¼, ¼, ¼). They were interpolated to 4×4×4 wavevectors, with the long-ranged forces of the Born charges. A mode's diffusivity sums its couplings to the others by the heat flux, and we gave that sum's delta function a Gaussian's standard deviation of 1.7 meV, which is four spacings of the lower half of the modes. The modes have Bose–Einstein statistics, and the structure is frozen at every temperature. Anharmonicity, the long free paths of sound waves, any electrons' heat and a film's interfaces are left out.", "known_error": "It failed its check, and can read far too low. For 17 films of silicon nitride, silicon and carbon at room temperature, it gave a median 0.7 of the measured value, and 0.4 to 1.0 for eight in ten. It told them apart no better than one constant does. Hydrogenated silicon came out at a third of the measured value, and a bulk diamond-like carbon at under a tenth. Three carbon films read 0.8 to 1.5 at room temperature, and 0.4 to 0.9 at 100 K.", "cautions": ["Some of these results are doubtful; see the notes after them."], "at_300_k_w_per_m_k": 1.36, "along_x_y_and_z_at_300_k_w_per_m_k": [1.52, 1.39, 1.16], "by_temperature_w_per_m_k": {"100 K": 0.516, "150 K": 0.826, "200 K": 1.06, "250 K": 1.23, "300 K": 1.36, "400 K": 1.52, "500 K": 1.62, "600 K": 1.68}, "notes_on_the_results": {"cautions": ["In this cell, halving or doubling the Gaussian changes the value at 100 K by 22%."]}}, "dielectric_response": {"method": "Perturbation theory in r²SCAN+rVV10 by our DFT code, on a shifted 2×2×2 mesh, with the ions' part from the harmonic modes at Γ. One soft mode can dominate that part in a cell.", "known_error": "These weren't checked against measurements, and defect levels in a quenched cell's gap can inflate them. In 16 cells the electronic constant was a median 7% above that of a method in VASP, and the static one 11%.", "electronic_dielectric_constant": 5.62, "static_dielectric_constant": 10.3, "mean_born_charges_e": {"N": -2.71, "Si": 2.93}}, "run_times": ["r²SCAN+rVV10 relaxation, perturbation theory with a field and Allen–Feldman sums in our DFT code (100 atoms): 615 s on 16 vCPUs (AMD EPYC)."]}